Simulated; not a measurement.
{"step": "CC(O)O* → CO2* + C*", "face": "Ru(10-15)", "about": "Part of a network of reactions for the thermal atomic layer deposition of Ru on itself. The slab was cut from the crystal at rev-vdW-DF2's lattice (a = 2.711, c = 4.276 Å), and is 7.2 Å thick, with its lowest 50% of atoms held. It has narrow (0001) terraces, between steps of both close-packed sorts. In rev-vdW-DF2's tests of this slab with Cl, CO and an adatom, a finer k-mesh than the energies' moved an energy of adsorption by up to 0.01 eV (0.6%), a wider cell (where the site was the same) by 0.01 eV (0.6%), and more held layers by 0.13 eV (7.0%), where the percentages are of those energies' mean size.", "method": "Plane-wave PAW DFT in our DFT code. rev-vdW-DF2 made the structures and vibrations, from starts that learned potentials proposed, and r²SCAN+rVV10, optB88-vdW and RPBE are single points on those structures. optB88-vdW is close kin to rev-vdW-DF2, so their agreement shows little, and RPBE has no dispersion, so it binds large fragments too weakly. A star marks what is adsorbed. Each fragment is alone in its cell on a clean face, where a film that grows is crowded and rough. Energies are electronic, with no zero-point energy unless they say so. The slab is Ru80, with its lowest 40 atoms held, in a cell of 1.35 nm² by 22.5 Å, with a dipole correction. Its k-mesh is 2×2 shifted for structures and 3×3 for energies, which are extrapolated from a Gaussian smearing of 0.2 eV. Each energy had a search for lower electronic states. rev-vdW-DF2's also tested for a magnet, and the other methods have spin only where it found one. Wavenumbers are with the slab held still, so by the reduced mass the stretch of a bond to one of its atoms is too low, by up to about half where that atom is much the lighter. Reactants and products are each at their lowest found, and apart, from runs that aren't among those timed here. Atoms count as bonded within 1.22 times the sum of their covalent radii plus 0.1 Å, and hollows of different stacking aren't told apart.", "search": "The learned potential PET-MAD began 18 scans and 40 guesses with the bonds half made, and refined the lowest, which it also tried at 24 other places. Another learned potential climbed from 32 copies of the lowest tops. DFT tried 4 of the lowest paths, and a lower one may exist. Moves between sites and conformers are taken to be faster than the step. One calculator jumped between all these structures, which is the likely cause of any warning on its trajectory's energy.", "known_errors": ["Against 15 barriers of small molecules on Ru, Rh, Ir and NiAl, derived from measurements (three are those of functionals that match molecular beams, one of them RPBE), the mean absolute error was 0.41 eV (46% of the mean size) in rev-vdW-DF2, 0.50 (55%) in r²SCAN+rVV10, 0.35 (39%) in optB88-vdW and 0.16 (18%) in RPBE. On average rev-vdW-DF2 put the 7 from the gas 0.56 eV (77%) too low, the 5 splittings on the surface 0.29 eV (31%) too low and the 3 recombinations 0.28 eV (22%) too high. In rev-vdW-DF2, 29 differences between them of over 0.2 eV (0.87 on average) were 58% off, and 86% had the right sign. So rev-vdW-DF2 missed our pass mark (0.2 eV and 25%, with differences under 50% off and 85% right in sign). RPBE met it. Trends between faces are barely tested. No measured case had a halogen, a precursor or a large ligand, or was on Mo or a silicide.", "No measured case had B, Si, P, a bare cluster or a C–C scission, and the error in an energy of formation grows with each atom.", "A random 162 steps were searched again on PET-MAD alone, about three times as hard and from another seed. In rev-vdW-DF2 its top was over 0.1 eV lower (about 14% of a typical barrier) in 24, and that much higher in 11. Only 10 of the lower ones were converged saddles that lead to the products, and those were at most 0.5 eV lower.", "As a test of the program alone, VASP made r²SCAN+rVV10 single points on the same structures for 1099 steps of smaller fragments without spin. Its barriers differed from our DFT code's by a mean 0.004 eV (0.6% of their mean size), and by at most 0.03."], "outcome": "The top is a saddle that was converged on DFT's forces, with a negative curvature along its mode. DFT relaxations from its two sides gave the structures before and after it. Those could stop at 0.05 eV/Å, so either may be a shelf and no true minimum.", "top_above_the_reactants_eV": {"rev-vdW-DF2": 1.09, "r²SCAN+rVV10": 1.11, "optB88-vdW": 1.08, "RPBE": 0.98, "range": "0.13 eV, 12% of their mean size (0.03 eV without RPBE)"}, "reaction_energy_eV": {"rev-vdW-DF2": 0.08, "r²SCAN+rVV10": 0.0, "optB88-vdW": 0.14, "RPBE": 0.22, "range": "0.22 eV, 200% of their mean size (0.14 eV without RPBE)", "signs": "too near zero to tell"}, "rates": {"about": "By transition-state theory, at kT/h over the highest in free energy of the top and the two sides, with no tunnelling, diffusion or count of equivalent paths. Where two fragments meet, a constant is per site, and is to be multiplied by both coverages. The adsorbate's atoms vibrate harmonically on a rigid slab, with imaginary modes and those under 50 cm⁻¹ raised to that, which understates the entropy of what is loosely bound.", "°C": [200, 300, 400], "forward": {"rev-vdW-DF2_zero_point_change_to_the_top_eV": -0.07, "rev-vdW-DF2_prefactor_over_the_top_at_300_°C_per_s": "2.8e+13", "log10_rate_constant_per_s": {"rev-vdW-DF2": [2.5, 4.5, 5.9], "r²SCAN+rVV10": [2.2, 4.3, 5.7], "optB88-vdW": [2.5, 4.5, 5.9], "RPBE": [3.6, 5.4, 6.7], "range": [1.4, 1.1, 1.0], "range_without_RPBE": [0.3, 0.2, 0.2]}}, "backward": {"rev-vdW-DF2_zero_point_change_to_the_top_eV": -0.01, "rev-vdW-DF2_prefactor_over_the_top_at_300_°C_per_s": "9.4e+12", "log10_rate_constant_per_s": {"rev-vdW-DF2": [2.3, 4.2, 5.5], "r²SCAN+rVV10": [1.2, 3.3, 4.7], "optB88-vdW": [3.0, 4.7, 6.0], "RPBE": [5.0, 6.4, 7.4], "range": [3.8, 3.1, 2.7], "range_without_RPBE": [1.8, 1.4, 1.3]}}}, "in_rev-vdW-DF2": {"apart": {"CC(O)O*": "C to 3 Ru; C to 2 Ru; O to 1 Ru (×2)", "C*": "C to 5 Ru", "CO2*": "O to 1 Ru; C to 1 Ru; O to 2 Ru"}, "along_the_path": {"before": {"eV_against_the_top_on_the_structures_mesh": -1.08, "parting_C1–C2_Å": 1.49, "bonded": "C to 3 Ru; C to 2 Ru; O to 1 Ru (×2)"}, "top": {"eV_against_the_top_on_the_structures_mesh": 0.0, "parting_C1–C2_Å": 2.15, "bonded": "C to 3 Ru; C to 2 Ru; O to 1 Ru (×2)"}, "after": {"eV_against_the_top_on_the_structures_mesh": -0.47, "parting_C1–C2_Å": 3.16, "bonded": "C to 3 Ru; C to 2 Ru; O to 1 Ru (×2)"}}, "at_the_top": {"bonds_to_the_slab_Å": {"C1–Ru(s)": [1.97, 1.97, 1.97], "C2–Ru(s)": [2.28, 2.28], "O3–Ru(s)": [2.15], "O4–Ru(s)": [2.15]}, "own_bonds_Å": {"C2–O3": 1.26, "C2–O4": 1.26}, "bader_charge_e": -1.22, "bader_charges_e": {"C1": -0.61, "C2": 1.48, "O3": -1.04, "O4": -1.04}, "work_function_eV": {"clean": 4.87, "with_it": 5.18}, "d_band_centre_of_the_bonded_atoms_when_clean_eV": -1.45, "largest_move_of_a_slab_atom_Å": 0.12, "wavenumbers_cm-1": "472i 131 179 189 266 274 460 483 582 635 1078 1584", "structure_Å": "C1 0.00 0.00 -0.17; C2 1.54 0.17 1.32; O3 1.77 -0.97 1.79; O4 1.52 1.33 1.79; Ru(s) 0.22 1.45 -1.49; Ru(s) 0.52 -1.37 -1.49; Ru(s) -1.90 -0.21 -0.64; Ru(s) 2.48 1.68 -0.10; Ru(s) 2.79 -1.11 -0.10"}}, "run_times": ["a search for a fragment's poses with the learned potential PET-MAD (84 atoms): 693 s on 16 vCPUs (Intel Xeon).", "a search for a step's saddles with the learned potential PET-MAD (84 atoms): 2,074 s on 16 vCPUs (Intel Xeon).", "rev-vdW-DF2 search for a saddle and its ends in our DFT code, with the learned potential PET-MAD choosing the steps, 2 runs (84 atoms): 1,160 to 2,092 s each on 16 vCPUs (Intel Xeon).", "rev-vdW-DF2 relaxation of a slab in our DFT code (80 atoms): 45 s on 16 vCPUs (AMD EPYC).", "rev-vdW-DF2 single point on a slab in our DFT code, with a search for lower electronic states, 3 runs (80 to 84 atoms): 29 to 478 s each on 16 vCPUs (AMD EPYC).", "r²SCAN+rVV10 single point on a slab in our DFT code, with a search for lower electronic states, 2 runs (80 to 84 atoms): 156 to 268 s each on 16 vCPUs (AMD EPYC).", "optB88-vdW single point on a slab in our DFT code, with a search for lower electronic states, 2 runs (80 to 84 atoms): 54 to 59 s each on 16 vCPUs (AMD EPYC).", "RPBE single point on a slab in our DFT code, with a search for lower electronic states, 2 runs (80 to 84 atoms): 37 to 52 s each on 16 vCPUs (AMD EPYC).", "searches for saddles and their ends with a learned potential, and not DFT (84 atoms): 27 s on one shared H100.", "rev-vdW-DF2 force constants of an adsorbate by finite differences in our DFT code (84 atoms): 738 s on 16 vCPUs (Intel Xeon)."]}